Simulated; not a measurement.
{"formula": "LiSb4F13", "space_group": "I-4", "property": "spin–orbit splittings at the band edges", "method": {"name": "r²SCAN with spin–orbit coupling", "program": "dft", "known_error": "In our tests on 11 semiconductors with no atom heavier than tellurium, r²SCAN's split-off energies were typically 5% under the measured ones (in Carrier and Wei, arXiv:cond-mat/0403409), while its gaps are usually too narrow, and its spin splittings have had only one test against measurement (Sakano et al., arXiv:1205.3005)."}, "notes": ["The bands, and so the gap, were made self-consistent with spin–orbit coupling, with no atom moved.", "Coordinates of k are in the reciprocal axes of the conventional cell.", "The remaining notes are on the crystal's structure and ground state.", "The gap of a halide in r²SCAN is typically 25 to 35% too narrow, by our tests."], "values": {"r²SCAN_gap_without_the_coupling_eV": 5.25, "r²SCAN_gap_with_the_coupling_eV": 5.18, "valence_top_at": "near k = (0, 0, 0.17)", "conduction_bottom_at": "near k = (0.06, 0.06, 0.5)", "valence_spin_splitting_meV": 0, "conduction_spin_splitting_meV": 14}, "structure": {"cell": {"a": 9.762, "c": 5.544}, "sites": [["Li", "2a", 0, 0, 0], ["Sb", "8g", 0.0301, 0.2841, 0.4957], ["F", "2c", 0, 0.5, 0.25], ["F", "8g", 0.0553, 0.8595, 0.7077], ["F", "8g", 0.106, 0.3711, 0.8932], ["F", "8g", 0.0949, 0.7847, 0.247]], "relaxed_in": "r²SCAN", "starting_structure": "a guess, made by putting other elements into another crystal's structure, and relaxing or resizing it with learned potentials"}, "ground_state": {"method": "r²SCAN", "program": "dft", "energy_above_hull_meV_per_atom": 34, "magnetic_order": "none"}, "notes_on_the_results": {"notes": ["Without the coupling, the valence edge at Γ has three levels within 228 meV. With it, the second pair of levels there lies 227 meV lower than the first, and the third 229 meV lower. The closest fit to one threefold level has a split-off energy of 2.6 meV. That doesn't count as a value, since unrelated levels can fit so small an energy by chance.", "Without the coupling, the conduction edge isn't a threefold level that lies clear of the other bands, so it gets no split-off energy.", "Spins at the valence edge: the band's two branches lie within 1 meV of each other. The edge lies 0.189 Å⁻¹ from Γ, where time reversal makes them meet, and 1.2 meV higher than the band there. That is more than the splitting, so the edge has been moved by something else, and no linear coefficient describes it.", "Spins at the conduction edge: the band's two branches lie 14 meV apart. The edge is a valley away from the k-points at which time reversal makes them meet, so it has no linear coefficient. Of such points the band comes nearest to the edge at the zone-boundary point k = (0.5, 0, 0.5), 60 meV higher, near which its branches part by 2αk, with α of 0.24 eV Å roughly along [1 −1 0], 0.19 along [2 2 3], and next to nothing at right angles to both."]}, "run_times": {"this_property": ["r²SCAN+SOC single point with band energies (18 atoms, 32 k-points, with a search for the band edges over many further k-points): 53 s on 16 vCPUs (Intel Xeon)."]}}